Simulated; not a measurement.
{"material": "amorphous Hf₀.₇Y₀.₃O₁.₈₅ on GaN", "family": "amorphous insulators on GaN and silicon carbide", "design": {"channel": "GaN", "host": "Hf", "guest": "Y", "share": 0.3, "nitrogen": 0}, "what": "one cell of amorphous Hf₀.₇Y₀.₃O₁.₈₅", "formula": "Hf24Y10O63", "method": "Quenched from the melt with the learned potential PET-MAD, which also gave the vibrations, and relaxed with its cell in r²SCAN (our DFT code). The gap with vibrations is from one snapshot, so its difference from the gap at rest is noisy. A gap is at Γ. It passes over one filled level for every 20 anions, and up to as many empty ones that are spread over fewer than ten atoms. The optical permittivity is from r²SCAN in VASP.", "check_against_measurements": {"summary": "Barriers for holes were compared with 18 photoemission values from three groups, mostly of simple oxides on GaN. A change of insulator within one group's values was 0.63 eV off, against 1.03 eV for predicting no change, but among the metal oxides alone it was hardly better than predicting no change. Barriers for electrons failed the same check (1.6 eV off, no better than no change), and oxynitrides, the interface's own dipole and the other properties are unchecked.", "properties": {"barrier for holes": {"bar": "missed, with an error in a change of 0.63 eV, where 0.5 was allowed and predicting no change gives 1.03", "least_change_taken_as_resolved": "0.65 eV"}}, "failed": {"barrier for electrons": "an error in a change of 1.63 eV, against a bar of 0.50 and 1.60 for predicting no change"}}, "known_limit": "Against 12 measured cases on GaN and SiC, ten of this method's conduction edges were within about 0.8 eV, as often high as low. MgO's was about 3 eV too low, and that of an oxide of Al and Ti 1.5 eV too high. So a change in the barrier for electrons between insulators was no better than predicting none.", "caveats": ["By our own rule, a cell is partly crystallised if its cations' strongest Bragg peak is over half a perfect crystal's. Glassy ones have 0.15 to 0.4 of it, and some lie between.", "The hybrid's gaps of these glasses can miss those of real films by about 2 eV either way. Silica's is 9.9 eV against a measured 8.9 (Afanas'ev and Stesmans, 2000), and MgO's barriers on GaN are 2.3 eV for holes and 0.1 for electrons, against a measured 1.2 and 2.8 (Supardan and colleagues, 2019)."], "quench_ps": 13.8, "partly_crystallised": false, "density_g_cm3": 7.97, "optical_permittivity_zz": 4.028, "gap_ev": {"r2scan": 4.826, "hse06": 5.883, "dielectric_dependent_pbe0": 6.62, "dielectric_dependent_pbe0_with_vibrations": 6.297}, "cations": {"Hf": {"anions_around": 6.292, "median_bond_angstrom": 2.095}, "Y": {"anions_around": 7.3, "median_bond_angstrom": 2.346}}, "largest_force_left_ev_angstrom": 0.049, "structure_from_learned_potential": {"lattice_angstrom": [[10.907, 0.0, 0.0], [0.0, 10.907, 0.0], [0.0, 0.0, 10.907]], "sites_fractional": [["O", 0.5697, 0.4628, 0.9817], ["Hf", 0.6065, 0.2747, 0.9874], ["Hf", 0.7021, 0.1519, 0.2687], ["Hf", 0.173, 0.9546, 0.9445], ["O", 0.9104, 0.4868, 0.5957], ["O", 0.26, 0.8998, 0.2262], ["O", 0.8829, 0.243, 0.604], ["Hf", 0.0444, 0.3566, 0.6168], ["O", 0.1939, 0.2818, 0.2172], ["Y", 0.8263, 0.4755, 0.7978], ["O", 0.3566, 0.9816, 0.9928], ["O", 0.778, 0.7827, 0.0625], ["Hf", 0.4081, 0.8429, 0.5784], ["O", 0.78, 0.0266, 0.1465], ["O", 0.1321, 0.0983, 0.0609], ["O", 0.5665, 0.8055, 0.653], ["O", 0.0611, 0.2503, 0.405], ["Y", 0.7636, 0.3801, 0.4732], ["O", 0.9763, 0.1367, 0.8258], ["O", 0.5229, 0.9342, 0.4596], ["O", 0.525, 0.0966, 0.2558], ["Hf", 0.2434, 0.2934, 0.4205], ["O", 0.7174, 0.6683, 0.5225], ["Hf", 0.6535, 0.6334, 0.3472], ["O", 0.5072, 0.7483, 0.0707], ["Y", 0.8528, 0.4368, 0.1687], ["Hf", 0.9357, 0.8851, 0.7733], ["O", 0.5913, 0.0949, 0.9911], ["O", 0.1788, 0.4505, 0.5255], ["Y", 0.7077, 0.8787, 0.5235], ["O", 0.5997, 0.4607, 0.3936], ["O", 0.165, 0.2155, 0.6063], ["O", 0.8422, 0.5444, 0.3586], ["O", 0.7005, 0.8078, 0.314], ["Y", 0.344, 0.1107, 0.1554], ["Hf", 0.9176, 0.6585, 0.5089], ["O", 0.361, 0.5441, 0.0885], ["O", 0.637, 0.2132, 0.4374], ["O", 0.095, 0.6788, 0.4605], ["Hf", 0.4762, 0.1105, 0.4398], ["O", 0.3388, 0.8813, 0.7593], ["O", 0.8407, 0.5484, 0.9935], ["O", 0.3894, 0.651, 0.5732], ["Hf", 0.353, 0.7425, 0.1874], ["Hf", 0.2089, 0.4621, 0.1553], ["Hf", 0.8043, 0.1479, 0.7527], ["Hf", 0.6934, 0.9398, 0.9986], ["O", 0.9149, 0.7293, 0.6873], ["O", 0.2412, 0.7754, 0.0043], ["Hf", 0.1275, 0.8532, 0.359], ["O", 0.7945, 0.9841, 0.8608], ["O", 0.8519, 0.9938, 0.6389], ["O", 0.3112, 0.1306, 0.3599], ["O", 0.754, 0.2925, 0.8678], ["O", 0.6179, 0.1408, 0.7023], ["Y", 0.9838, 0.6948, 0.0542], ["Hf", 0.0315, 0.19, 0.2177], ["O", 0.11, 0.9262, 0.7589], ["O", 0.4692, 0.2651, 0.8495], ["O", 0.028, 0.3814, 0.7947], ["O", 0.2286, 0.1184, 0.8388], ["O", 0.4342, 0.6229, 0.8558], ["O", 0.4101, 0.2745, 0.523], ["Hf", 0.6612, 0.6357, 0.0031], ["Y", 0.4622, 0.0538, 0.8264], ["Hf", 0.0876, 0.2456, 0.9217], ["O", 0.6758, 0.3063, 0.1561], ["O", 0.0398, 0.5191, 0.1415], ["O", 0.6642, 0.4174, 0.6518], ["O", 0.4198, 0.4433, 0.7253], ["O", 0.5635, 0.882, 0.8841], ["O", 0.6948, 0.6226, 0.8234], ["O", 0.2903, 0.7989, 0.4349], ["O", 0.4668, 0.6564, 0.3098], ["O", 0.7826, 0.0261, 0.3854], ["O", 0.0004, 0.7889, 0.2219], ["Hf", 0.4041, 0.7879, 0.9117], ["Hf", 0.851, 0.8918, 0.2606], ["Hf", 0.3918, 0.4437, 0.9127], ["Y", 0.9538, 0.0817, 0.4808], ["O", 0.0043, 0.8605, 0.9481], ["O", 0.6755, 0.5603, 0.1755], ["O", 0.384, 0.0451, 0.6098], ["O", 0.3178, 0.4413, 0.3277], ["O", 0.1243, 0.9734, 0.5105], ["O", 0.9752, 0.2839, 0.066], ["Hf", 0.2695, 0.6033, 0.4407], ["Hf", 0.2086, 0.049, 0.6611], ["O", 0.0126, 0.0188, 0.2896], ["Hf", 0.5201, 0.3048, 0.6664], ["O", 0.9124, 0.8361, 0.4399], ["Y", 0.5573, 0.6036, 0.6771], ["Y", 0.5029, 0.4394, 0.2131], ["O", 0.4331, 0.2908, 0.0873], ["O", 0.2183, 0.3868, 0.9705], ["O", 0.2179, 0.6405, 0.2553], ["O", 0.8623, 0.2594, 0.2931]]}, "structure_after_r2scan": {"lattice_angstrom": [[10.865, -0.222, 0.172], [-0.222, 10.896, -0.258], [0.172, -0.258, 10.891]], "sites_fractional": [["O", 0.5738, 0.4645, 0.985], ["Hf", 0.6051, 0.2767, 0.9884], ["Hf", 0.7041, 0.1533, 0.2685], ["Hf", 0.162, 0.9563, 0.9317], ["O", 0.9166, 0.4871, 0.5952], ["O", 0.2663, 0.8895, 0.2241], ["O", 0.8797, 0.2396, 0.6048], ["Hf", 0.0407, 0.3554, 0.6231], ["O", 0.1924, 0.2812, 0.217], ["Y", 0.8232, 0.4825, 0.7948], ["O", 0.3428, 0.9801, 0.9894], ["O", 0.7661, 0.7984, 0.0682], ["Hf", 0.4059, 0.8408, 0.5796], ["O", 0.7792, 0.0318, 0.1429], ["O", 0.1242, 0.1014, 0.054], ["O", 0.564, 0.8122, 0.646], ["O", 0.0574, 0.244, 0.4033], ["Y", 0.773, 0.3754, 0.4725], ["O", 0.9743, 0.1345, 0.8207], ["O", 0.5202, 0.9338, 0.454], ["O", 0.5255, 0.093, 0.2527], ["Hf", 0.2414, 0.2893, 0.4206], ["O", 0.7229, 0.6741, 0.5312], ["Hf", 0.6719, 0.625, 0.3568], ["O", 0.5046, 0.7706, 0.0787], ["Y", 0.8598, 0.4407, 0.1634], ["Hf", 0.9226, 0.8888, 0.779], ["O", 0.5757, 0.0975, 0.9957], ["O", 0.1795, 0.4462, 0.5316], ["Y", 0.7057, 0.8864, 0.5145], ["O", 0.61, 0.4527, 0.3959], ["O", 0.1528, 0.2093, 0.6012], ["O", 0.8499, 0.5451, 0.3626], ["O", 0.7075, 0.8015, 0.3171], ["Y", 0.3448, 0.1106, 0.1515], ["Hf", 0.9202, 0.6646, 0.5162], ["O", 0.3712, 0.5494, 0.0984], ["O", 0.6341, 0.2088, 0.4439], ["O", 0.1004, 0.6785, 0.4675], ["Hf", 0.4706, 0.1062, 0.4358], ["O", 0.334, 0.8759, 0.7616], ["O", 0.8485, 0.5615, 0.9903], ["O", 0.3803, 0.651, 0.5838], ["Hf", 0.3768, 0.7407, 0.2226], ["Hf", 0.215, 0.4605, 0.1579], ["Hf", 0.7993, 0.1459, 0.7527], ["Hf", 0.6718, 0.9424, 0.0024], ["O", 0.9141, 0.726, 0.6962], ["O", 0.2071, 0.7737, 0.9751], ["Hf", 0.1302, 0.8374, 0.3518], ["O", 0.7789, 0.9889, 0.8642], ["O", 0.8498, 0.9891, 0.6379], ["O", 0.3084, 0.1291, 0.3549], ["O", 0.755, 0.296, 0.8686], ["O", 0.6166, 0.1393, 0.7017], ["Y", 0.0219, 0.6926, 0.0366], ["Hf", 0.0267, 0.1888, 0.2144], ["O", 0.0991, 0.9272, 0.7495], ["O", 0.4712, 0.2688, 0.849], ["O", 0.0259, 0.3838, 0.8011], ["O", 0.2284, 0.1208, 0.8336], ["O", 0.4314, 0.6265, 0.8641], ["O", 0.4049, 0.2705, 0.5259], ["Hf", 0.6725, 0.6402, 0.0124], ["Y", 0.4553, 0.0529, 0.8224], ["Hf", 0.0858, 0.2461, 0.9203], ["O", 0.6769, 0.3048, 0.1557], ["O", 0.05, 0.5192, 0.1342], ["O", 0.6675, 0.4215, 0.6532], ["O", 0.427, 0.4435, 0.7261], ["O", 0.5495, 0.8857, 0.8782], ["O", 0.6925, 0.6292, 0.8299], ["O", 0.3073, 0.7893, 0.4198], ["O", 0.4834, 0.6433, 0.3256], ["O", 0.7871, 0.0281, 0.3792], ["O", 0.0022, 0.7834, 0.2105], ["Hf", 0.3905, 0.7917, 0.922], ["Hf", 0.8526, 0.8907, 0.2437], ["Hf", 0.3987, 0.4478, 0.9143], ["Y", 0.9618, 0.0711, 0.4785], ["O", 0.9884, 0.8696, 0.9489], ["O", 0.6855, 0.56, 0.1771], ["O", 0.3805, 0.0422, 0.6101], ["O", 0.3198, 0.4398, 0.3326], ["O", 0.1339, 0.9653, 0.4987], ["O", 0.9731, 0.283, 0.0665], ["Hf", 0.2689, 0.5962, 0.4486], ["Hf", 0.2031, 0.0506, 0.6557], ["O", 0.0111, 0.0177, 0.2792], ["Hf", 0.5232, 0.3031, 0.6641], ["O", 0.9207, 0.8342, 0.433], ["Y", 0.5564, 0.611, 0.6823], ["Y", 0.5076, 0.4395, 0.22], ["O", 0.4308, 0.2923, 0.0937], ["O", 0.224, 0.3875, 0.9709], ["O", 0.2232, 0.637, 0.2621], ["O", 0.8601, 0.2706, 0.2927]]}, "run_times": ["r²SCAN and HSE06 on the channel's crystal in our DFT code (4 atoms): 11 s on 16 vCPUs (Intel Xeon).", "melt, quench and vibrations of the glass with PET-MAD, 6 runs (97 atoms): 1,533 to 2,542 s each on 4 vCPUs (AMD EPYC).", "r²SCAN relaxation of the glass in our DFT code, 6 runs (97 atoms): 140 to 791 s each on 16 vCPUs (AMD EPYC, Intel Xeon).", "levels of the glass in our DFT code, once with HSE06 and twice with dielectric-dependent PBE0, 6 runs (97 atoms): 467 to 721 s each on 16 vCPUs (AMD EPYC, Intel Xeon).", "melt and quench of the insulator on the channel with PET-MAD, 10 runs (291 atoms): 1,187 to 2,361 s each on 16 vCPUs (AMD EPYC, Intel Xeon).", "r²SCAN relaxation of the stack in our DFT code, 10 runs (381 atoms): 486 to 1,016 s each on 16 vCPUs (AMD EPYC, Intel Xeon)."]}